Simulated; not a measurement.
{"formula": "MgFeGeO4", "space_group": "Imma", "property": "a calculation that gave no result", "of": {"calculation": "magnetocrystalline anisotropy", "settings": {"functional": "r2SCAN", "self-consistent": false}}, "method": {"name": "magnetocrystalline anisotropy, for the crystal as relaxed in r²SCAN+U (U = 2.5 eV on Fe)", "program": "dft"}, "notes": ["The remaining notes are on the crystal's structure and ground state.", "In our tests on oxides, the gap in r²SCAN with a U missed measured ones by 0.5 eV on average, and was about as often too wide as too narrow.", "r²SCAN+U can choose the wrong magnetic order, or give one to a crystal that really has none."], "structure": {"cell": {"a": 5.823, "b": 5.966, "c": 8.368}, "sites": [["Mg", "4a", 0, 0, 0], ["Fe", "4c", 0.25, 0.25, 0.25], ["Ge", "4e", 0, 0.25, 0.6248], ["O", "8h", 0, 0.0079, 0.7492], ["O", "8i", 0.2498, 0.25, 0.9971]], "relaxed_in": "r²SCAN+U (U = 2.5 eV on Fe)", "starting_structure": "a calculated one from the Alexandria database"}, "ground_state": {"method": "r²SCAN+U", "program": "dft", "energy_above_hull_meV_per_atom": 0, "magnetic_order": "antiferromagnetic"}, "notes_on_the_results": {"notes": ["The anisotropy is not settled, since the spins' response to spin–orbit coupling comes out unstable. An unstable response may be the method's fault, or the calculated collinear order may be no minimum."]}, "run_times": {"this_calculation": ["r²SCAN single point with force-theorem magnetic anisotropy, stopped by an error, 3 runs (28 atoms, 32 k-points, spin-polarised): 35 s to 1.9 min each on 16 vCPUs (AMD EPYC), summing to 3.4 min."]}}